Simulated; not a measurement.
{"formula": "Ca4PdGa", "space_group": "C2/c", "property": "magnetic moments under pressure", "method": {"name": "r²SCAN, from cells of slightly less and more volume with the shape and atoms relaxed, at 0 K", "program": "dft", "known_error": "In our tests of r²SCAN on three strongly magnetic metals, the net moment's fall with pressure was within 12% of the measured one in two of them, but three times too small in YFe₂, and in 29 crystals whose d ln m/d ln V was 1 or more, another meta-GGA found no magnetic order in half, and typically differed by a factor of two in the rest."}, "caution": "Some of these results are doubtful; see the notes after them.", "structure": {"cell": {"a": 9.358, "b": 13.882, "c": 6.498, "beta": 121.64}, "sites": [["Ca", "8f", 0.1252, 0.1786, 0.0899], ["Ca", "8f", 0.2022, 0.4408, 0.2762], ["Pd", "4e", 0, 0.0043, 0.25], ["Ga", "4e", 0, 0.6359, 0.25]], "relaxed_in": "r²SCAN", "starting_structure": "a calculated one from the Alexandria database"}, "values": {"log_moment_slope_with_log_volume": null, "hydrostatic_bulk_modulus_GPa": null}, "ground_state": {"method": "r²SCAN", "program": "dft", "energy_above_hull_meV_per_atom": 49, "magnetic_order": "ferromagnetic", "kind_of_order_is_decided_in_this_method": false}, "notes_on_the_results": {"notes": ["Under pressure the cell's shape doesn't follow smoothly, so the numbers that follow may be far off, and don't count as results. With 2% less and more volume (steps of 0.02 in ln V), and the shape and atoms relaxed, in the same magnetic order, the pressure changes by +0.48 and −0.48 GPa, which is a bulk modulus of 23.9 GPa. Each 1% of volume changes a by 0.36%, b by 0.25% and c by 0.72%, and the angles too. The integral of the spin density's size, which is 0.09 μB per atom, changes by +1.07% when squeezed and by −1.29% when stretched, so d ln m/d ln V is −0.59. The net moment changes by +0.011 and +0.001 μB per formula unit.", "In this method a strain lowers the structure's energy, so it is mechanically unstable, and these results are for it with its symmetry kept.", "The remaining notes are on the crystal's structure and ground state.", "The magnetic order is undecided, since no order with opposed spins was tried. DFT often gives a metal weak moments that the real one lacks, so this one's may not be real."]}, "run_times": {"this_property": ["r²SCAN relaxation in a fixed cell, 9 runs (12 atoms, 288 k-points, spin-polarised): from 67 s (2 steps) to 4.7 min (3 steps) on 16 vCPUs, summing to 23 min."]}}